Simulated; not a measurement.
{"formula": "C8H7ClO2", "space_group": "P2_1/c", "property": "band gap", "method": {"name": "HSE06, without phonons or spin–orbit coupling, but for the values that name the coupling", "program": "dft", "known_error": "In our tests on crystals of molecules or rare-gas atoms, HSE06's gap was 2 to 4.6 eV narrower than our G₀W₀'s and 3.8 narrower than one measured band gap, though 0.3 above one edge of absorption."}, "structure": {"cell": {"a": 8.645, "b": 5.794, "c": 15.154, "beta": 102.37}, "sites": [["C", "4e", 0.1257, 0.1107, 0.2448], ["C", "4e", 0.1576, 0.2267, 0.6839], ["C", "4e", 0.1802, 0.1481, 0.3369], ["C", "4e", 0.2438, 0.0262, 0.7119], ["C", "4e", 0.2659, 0.1536, 0.8669], ["C", "4e", 0.2718, 0.654, 0.1463], ["C", "4e", 0.2977, 0.506, 0.3046], ["C", "4e", 0.3712, 0.5782, 0.0815], ["H", "4e", 0.0571, -0.0412, 0.2203], ["H", "4e", 0.1545, 0.0218, 0.3846], ["H", "4e", 0.1604, 0.7208, 0.1059], ["H", "4e", 0.3063, 0.121, 0.9386], ["H", "4e", 0.3327, 0.697, 0.6826], ["H", "4e", 0.3651, 0.6605, 0.3274], ["H", "4e", 0.4375, 0.6677, 0.974], ["O", "4e", 0.3642, 0.7215, 0.0138], ["O", "4e", 0.4528, 0.0973, 0.5921], ["Cl", "4e", 0.083, 0.2247, 0.0692]], "relaxed_in": "r²SCAN+rVV10", "starting_structure": "a measured one from the Crystallography Open Database"}, "values": {"band_gap_eV": 5.28, "gap_type": "direct", "valence_top_at": "Γ", "conduction_bottom_at": "Γ", "least_direct_gap_eV": 5.28, "band_gap_with_spin_orbit_eV": 5.28}, "ground_state": {"method": "r²SCAN+rVV10", "program": "dft", "energy_above_hull_meV_per_atom": 188, "band_gap_eV": 4.45, "magnetic_order": "none"}, "notes_on_the_results": {"notes": ["Spin–orbit coupling doesn't change the gap in r²SCAN on this structure, and so is taken not to change HSE06's.", "The remaining notes are on the crystal's structure and ground state.", "Its volume ends 8% smaller than in the measured structure from which it began. The calculation leaves out thermal and zero-point expansion."]}, "run_times": {"this_property": ["HSE06 single point with band energies (72 atoms, 8 k-points, bands at 4 k-points): 32 s on 32 vCPUs (Intel Xeon).", "r²SCAN single point, 2 runs (72 atoms): 12 s (12 k-points) and 43 s (60 k-points) on 16 vCPUs (Intel Xeon).", "r²SCAN single point with band energies, 2 runs (72 atoms, 12 k-points): 11 s (bands at 5 k-points) and 36 s (bands at 47 k-points) on 16 vCPUs (Intel Xeon).", "r²SCAN+SOC single point with band energies (72 atoms, 12 k-points, with a search for the band edges over many further k-points): 43 s on 16 vCPUs (Intel Xeon).", "Together these used 56 vCPU-minutes.", "Of these, the runs added for a study of the band edges with spin–orbit coupling (methods run: r²SCAN, r²SCAN+SOC) used 39 vCPU-minutes.", "A calculation may also rest on runs that weren't added for it."]}}